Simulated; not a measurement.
{"formula": "MoNiB2", "space_group": "Pnma", "property": "relaxed structure and formation energy", "method": {"name": "r²SCAN", "program": "dft", "known_error": "On alloys and other crystals with few anions or none in our tests, it missed measured formation enthalpies by 0.05 eV per atom and volumes by 1.5% on average. Its competing phases and elements may have used any of our builds. Put on one zero, their energies agreed within 0.13 meV per atom in nine of ten, but about one magnetic run in fifty ended in another state."}, "notes": ["A learned potential took the relaxation's first steps, and DFT finished it. No distortion of lower symmetry was looked for, except any that an order of spins or orbitals brings, so the crystal may be unstable against one.", "The hull is built from a list of measured and predicted phases of these elements, in the same method. Most of those were relaxed by a learned potential and then loosely by DFT, which in a few left the potential's cell as it was.", "In our tests the cohesive energies of 22 transition metals missed by 0.4 eV per atom on average, and a compound carries its elements' errors in proportion.", "The states at the Fermi level are averaged over about 0.1 eV.", "A label such as B1 counts that element's sites, in the structure's order.", "The formation energy is relative to bcc Mo, ferromagnetic fcc Ni and α-rhombohedral B.", "Our list of phases has no other structure of this formula, so none was compared."], "values": {"formation_energy_eV_per_atom": -0.394, "energy_above_hull_meV_per_atom": 21, "cohesive_energy_eV_per_atom": 6.06, "band_gap_eV": 0.0, "states_at_fermi_level_per_eV_per_atom": 0.23, "unenhanced_sommerfeld_coefficient_mJ_per_K2_per_mol_of_atoms": 0.55, "density_g_per_cm3": 7.93, "volume_Å3_per_atom": 9.22, "magnetic_order": "none", "dimensions_of_bonding": 3, "is_polar": false, "nearest_neighbours_Å": {"B–B": 1.77, "Ni–B": 2.02, "Mo–B": 2.32}, "neighbours": {"Mo": "9 B (8 at 2.32 to 2.39 and 1 at 2.94 Å), 5 Ni at 2.58 to 2.94 Å and 4 Mo (2 at 3.08 and 2 at 3.11 Å)", "Ni": "5 B (2 at 2.02, 1 at 2.05 and 2 at 2.10 Å), 2 Ni at 2.48 Å and 5 Mo at 2.58 to 2.94 Å", "B1": "2 B at 1.77 and 1.79 Å (119° apart), 3 Ni (1 at 2.05 and 2 at 2.10 Å) and 4 Mo (2 at 2.36 and 2 at 2.37 Å)", "B2": "2 B at 1.77 and 1.79 Å (119° apart), 2 Ni at 2.02 Å and 5 Mo (2 at 2.32, 2 at 2.39 and 1 at 2.94 Å)"}, "lowest_mixture_of_other_formulas": [{"formula": "MoB2", "space_group": "R-3m", "share_of_atoms": 0.341, "formation_energy_eV_per_atom": -0.449, "structure_is_from": "the Materials Project"}, {"formula": "Mo2NiB2", "space_group": "Immm", "share_of_atoms": 0.341, "formation_energy_eV_per_atom": -0.504, "structure_is_from": "the Materials Project"}, {"formula": "Ni4B3", "space_group": "Pnma", "share_of_atoms": 0.318, "formation_energy_eV_per_atom": -0.283, "structure_is_from": "the Materials Project"}], "energy_above_that_mixture_meV_per_atom": 21}, "structure": {"cell": {"a": 5.285, "b": 3.109, "c": 8.98}, "sites": [["Mo", "4c", 0.1363, 0.25, 0.1618], ["Ni", "4c", 0.1602, 0.25, 0.4486], ["B", "4c", 0.0287, 0.25, 0.6635], ["B", "4c", 0.1906, 0.25, 0.836]], "relaxed_in": "r²SCAN", "before_relaxation": {"source": "a calculated one from the Alexandria database", "space_group": "Pnma", "cell": {"a": 5.313, "b": 3.127, "c": 9.075}, "sites": [["Mo", "4c", 0.1361, 0.25, 0.1627], ["Ni", "4c", 0.1621, 0.25, 0.4493], ["B", "4c", 0.0282, 0.25, 0.6637], ["B", "4c", 0.1912, 0.25, 0.8346]]}}, "notes_on_the_results": {"notes": ["The relaxed crystal is itself among the listed phases, one from Alexandria.", "No lower state came from starting with parallel spins.", "It has no gap, as the valence and conduction bands overlap, by at least 0.66 eV."]}, "run_times": {"relaxation_and_ground_state": ["The learned potential PET-OMat, first guess at the structure, which DFT may not use (16 atoms): 10 s on 4 vCPUs (AMD EPYC).", "r²SCAN single point, 5 runs (16 atoms): from 12 s (60 k-points, spin-polarised) to 58 s (210 k-points, spin-polarised, light settings) on 4 vCPUs, summing to 2.2 min.", "r²SCAN relaxation (16 atoms, 240 k-points, 7 steps): 45 s on 4 vCPUs (Intel Xeon Platinum 8488C).", "r²SCAN single point with band energies, 3 runs (16 atoms, 324 k-points): from 17 s (bands at 20 k-points) to 63 s (bands at 45 k-points) on 4 vCPUs, summing to 1.8 min.", "r²SCAN single point with band energies (16 atoms, 324 k-points, bands at 839 k-points): 3 s on one H100 GPU.", "Together these used 20 vCPU-minutes and 3 s of an H100."]}}